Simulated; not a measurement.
{"formula": "AgNiGaF6", "space_group": "P-31c", "property": "phonon spectrum", "method": {"name": "harmonic phonons by finite displacements in r²SCAN+U", "program": "The DFT code for the forces and phonopy 4.13 for the interpolation, with our own scripts for the force constants and sums", "known_error": "In our tests of r²SCAN on magnetic insulators, mostly with a U, the highest optical frequency at Γ, without any longitudinal shift, was typically 1% from the measured one and at worst 35% (17 crystals), and the entropy, which lacks the spins' part, up to 22% too low (4)."}, "notes": ["The force constants are from frozen waves at 8 distinct wavevectors, on a superlattice that is at least 20 Å across.", "The LO–TO splitting is from Born charges and ε∞ found by perturbation theory with PBEsol+U, on the crystal as relaxed in PBEsol+U, with a U of 6.2 eV on Ni, so the longitudinal modes and the highest frequency are less sure than the rest.", "The optical frequencies at Γ are without the shift of the longitudinal modes.", "The sums over the modes are given whether or not the crystal survives to each temperature, and leave out anharmonicity, thermal expansion and the spins' part.", "An instability between the calculated wavevectors could be missed, as could a weak one to a uniform strain.", "The Debye temperature is that of a Debye spectrum with the same mean frequency, and can lie far from the usual one, which rests on the sound waves.", "The dispersion's lines are in the reciprocal axes of the conventional cell, and run from Γ up to the wave that doubles the primitive cell. A point with * is interpolated, which is least sure for the lowest branches, and can make a real mode imaginary. At ζ = 0 the longitudinal modes have their shift for that direction.", "The remaining notes are on the crystal's structure and ground state.", "In our tests on five chlorides and bromides, the gap in r²SCAN with a U was up to 1.5 eV too narrow. We have tested no fluoride, whose gap may be several eV too narrow.", "r²SCAN+U can choose the wrong magnetic order, or give one to a crystal that really has none."], "caution": "The crystal's structure or ground state is in some doubt; see the notes after the results.", "values": {"has_imaginary_modes": false, "highest_frequency_cm-1": 532, "optical_frequencies_at_gamma_cm-1": [47, 47, 72, 72, 72, 88, 92, 92, 110, 135, 135, 141, 141, 148, 152, 201, 201, 209, 214, 218, 218, 223, 223, 274, 274, 274, 274, 313, 313, 319, 319, 357, 357, 367, 367, 385, 385, 386, 386, 393, 412, 441, 442, 461, 485, 485, 492, 492, 520, 521, 527], "highest_longitudinal_frequency_at_gamma_cm-1": 532, "frequencies_at_zone_boundary_cm-1": {"A": [28, 28, 28, 28, 50, 50, 84, 84, 84, 84, 110, 110, 138, 138, 138, 138, 151, 151, 201, 201, 212, 212, 220, 220, 220, 220, 274, 274, 274, 274, 316, 316, 316, 316, 361, 361, 361, 361, 386, 386, 386, 386, 413, 413, 442, 442, 489, 489, 489, 489, 521, 521, 527, 527], "M": [38, 45, 52, 56, 74, 76, 81, 85, 87, 90, 91, 117, 138, 140, 157, 163, 169, 176, 184, 189, 191, 197, 198, 198, 210, 218, 251, 257, 275, 277, 329, 330, 337, 342, 363, 365, 377, 380, 380, 382, 409, 409, 423, 424, 448, 449, 452, 455, 495, 502, 502, 519, 523, 525], "L": [47, 47, 55, 55, 64, 64, 85, 85, 88, 88, 107, 107, 139, 139, 159, 159, 173, 173, 186, 186, 194, 194, 198, 198, 215, 215, 254, 254, 276, 276, 329, 329, 341, 341, 366, 366, 373, 373, 386, 386, 402, 402, 431, 431, 449, 449, 452, 452, 493, 493, 516, 516, 522, 522]}, "dispersion_cm-1": {"(ζ, 0, 0)": {"ζ = 0": [0, 0, 0, 47, 47, 72, 72, 73, 88, 92, 102, 110, 135, 135, 141, 141, 148, 152, 201, 201, 209, 214, 218, 223, 223, 231, 274, 274, 274, 274, 313, 313, 319, 323, 357, 357, 367, 367, 385, 385, 386, 393, 412, 441, 442, 453, 461, 485, 485, 492, 520, 521, 527, 532], "ζ = 1/4": [26, 44, 45, 52, 69, 76, 79, 81, 85, 87, 108, 121, 123, 128, 140, 146, 151, 155, 191, 194, 197, 202, 223, 227, 233, 235, 253, 255, 270, 272, 325, 327, 328, 333, 360, 360, 366, 373, 385, 389, 394, 406, 412, 439, 446, 451, 454, 483, 491, 493, 506, 520, 521, 531], "ζ = 1/2": [38, 45, 52, 56, 74, 76, 81, 85, 87, 90, 91, 117, 138, 140, 157, 163, 169, 176, 184, 189, 191, 197, 198, 198, 210, 218, 251, 257, 275, 277, 329, 330, 337, 342, 363, 365, 377, 380, 380, 382, 409, 409, 423, 424, 448, 449, 452, 455, 495, 502, 502, 519, 523, 525]}, "(ζ, ζ, 0)": {"ζ = 0": [0, 0, 0, 47, 47, 72, 72, 73, 88, 92, 102, 110, 135, 135, 141, 141, 148, 152, 201, 201, 209, 214, 218, 223, 223, 231, 274, 274, 274, 274, 313, 313, 319, 323, 357, 357, 367, 367, 385, 385, 386, 393, 412, 441, 442, 453, 461, 485, 485, 492, 520, 521, 527, 532], "ζ = 1/3*": [58, 58, 60, 60, 81, 81, 86, 87, 87, 88, 101, 102, 128, 137, 152, 152, 164, 164, 174, 174, 186, 186, 223, 225, 234, 234, 247, 247, 262, 266, 325, 325, 344, 344, 361, 361, 385, 385, 386, 388, 407, 410, 419, 419, 447, 447, 452, 452, 499, 499, 506, 516, 522, 522], "ζ = 1/2": [38, 45, 52, 56, 74, 76, 81, 85, 87, 90, 91, 117, 138, 140, 157, 163, 169, 176, 184, 189, 191, 197, 198, 198, 210, 218, 251, 257, 275, 277, 329, 330, 337, 342, 363, 365, 377, 380, 380, 382, 409, 409, 423, 424, 448, 449, 452, 455, 495, 502, 502, 519, 523, 525]}, "(0, 0, ζ)": {"ζ = 0": [0, 0, 0, 47, 47, 72, 72, 72, 92, 92, 108, 110, 135, 135, 141, 141, 148, 154, 201, 201, 209, 214, 218, 218, 223, 223, 274, 274, 274, 274, 313, 313, 319, 319, 357, 357, 367, 367, 385, 385, 386, 386, 412, 412, 441, 442, 485, 485, 492, 492, 520, 521, 521, 527], "ζ = 1/4*": [14, 14, 26, 41, 41, 66, 77, 77, 90, 90, 109, 110, 135, 135, 140, 140, 149, 153, 201, 201, 210, 213, 219, 219, 222, 222, 274, 274, 274, 274, 314, 314, 318, 318, 358, 358, 365, 365, 386, 386, 386, 386, 413, 413, 441, 442, 487, 487, 492, 492, 521, 521, 523, 527], "ζ = 1/2": [28, 28, 28, 28, 50, 50, 84, 84, 84, 84, 110, 110, 138, 138, 138, 138, 151, 151, 201, 201, 212, 212, 220, 220, 220, 220, 274, 274, 274, 274, 316, 316, 316, 316, 361, 361, 361, 361, 386, 386, 386, 386, 413, 413, 442, 442, 489, 489, 489, 489, 521, 521, 527, 527]}}, "density_of_states": {"bin_width_cm-1": 40, "percent_of_modes": [2, 11, 10, 9, 9, 8, 8, 0, 8, 12, 6, 7, 7, 5]}, "mean_frequency_cm-1": 270, "mean_frequency_by_element_cm-1": {"Ag": 83, "Ni": 232, "Ga": 253, "F": 310}, "debye_temperature_of_the_mean_frequency_K": 518, "widest_gap_cm-1": 36, "branch_groups": [{"branches": 30, "range_cm-1": [0, 277], "kinetic_energy_percent": {"F": 52, "Ag": 20, "Ni": 14, "Ga": 14}}, {"branches": 4, "range_cm-1": [313, 349], "kinetic_energy_percent": {"F": 90}}, {"branches": 20, "range_cm-1": [357, 532], "kinetic_energy_percent": {"F": 84}}], "zero_point_energy_meV_per_atom": 50.2, "vibrational_free_energy_meV_per_atom": {"50 K": 50, "100 K": 47, "200 K": 33, "298 K": 11, "600 K": -98, "1000 K": -299}, "vibrational_entropy_J_per_K_mol_atoms": {"50 K": 3.0, "100 K": 8.2, "200 K": 18.1, "298 K": 25.9, "600 K": 41.8, "1000 K": 54.2}, "isochoric_heat_capacity_J_per_K_mol_atoms": {"50 K": 5.0, "100 K": 10.6, "200 K": 17.9, "298 K": 21.1, "600 K": 23.9, "1000 K": 24.5}, "isochoric_specific_heat_at_298_K_J_per_g_K": 0.542, "mean_on_site_force_constant_N_per_m": {"Ag": 52, "Ni": 241, "Ga": 365, "F": 130}, "rms_displacement_along_one_axis_at_298_K_Å": {"Ag": 0.125, "Ni": 0.106, "Ga": 0.104, "F": 0.131}, "rms_displacement_along_one_axis_at_0_K_Å": {"Ag": 0.047, "Ni": 0.044, "Ga": 0.041, "F": 0.065}, "rms_displacement_by_axis_at_298_K_Å": {"Ag": {"c": 0.11, "perpendicular to c": 0.132}, "Ni": {"c": 0.128, "perpendicular to c": 0.094}, "Ga": {"c": 0.123, "perpendicular to c": 0.092}, "F": {"c": 0.144, "perpendicular to c": 0.123}}}, "structure": {"cell": {"a": 5.203, "c": 10.364}, "sites": [["Ag", "2b", 0, 0, 0], ["Ni", "2c", "1/3", "2/3", 0.25], ["Ga", "2d", "2/3", "1/3", 0.25], ["F", "12i", 0.0159, 0.3779, 0.6484]], "relaxed_in": "r²SCAN+U (U = 2.4 eV on Ni)", "starting_structure": "a calculated one from the Alexandria database"}, "ground_state": {"method": "r²SCAN+U", "program": "dft", "energy_above_hull_meV_per_atom": 24, "magnetic_order": "ferromagnetic", "kind_of_order_is_decided_in_this_method": false}, "notes_on_the_results": {"notes": ["The zone's boundary is listed only where a wave doubles the cell. The softest mode there has 35% of its kinetic energy on F, 25% on Ag, 21% on Ga and 18% on Ni, and moves the atoms mostly perpendicular to c.", "The forces are those of its calculated ferromagnetic order at 0 K.", "The remaining notes are on the crystal's structure and ground state.", "The magnetic order is undecided, since the lowest states are too close to rank with confidence."]}, "run_times": {"this_property": ["r²SCAN+U single point (18 atoms, 96 k-points, spin-polarised): 32 s on 4 vCPUs (AMD EPYC).", "r²SCAN+U single point, 104 runs (spin-polarised): from 24 s (18 atoms, 96 k-points) to 7.3 min (72 atoms, 24 k-points) on 16 vCPUs, summing to 4.8 h.", "PBEsol+U single point, 2 runs (18 atoms, spin-polarised): 13 s (48 k-points) and 26 s (196 k-points) on 4 vCPUs (AMD EPYC).", "PBEsol+U relaxation (18 atoms, 48 k-points, spin-polarised, 5 steps): 17 s on 4 vCPUs (AMD EPYC).", "PBEsol+U single point with band energies, 2 runs (18 atoms, 196 k-points, spin-polarised): 10 s (bands at 35 k-points) and 10 s (bands at 27 k-points) on 16 vCPUs (AMD EPYC).", "PBEsol+U DFPT permittivity and Born charges with their ground state (18 atoms, 75 k-points, further k-points of its own for the field's response, spin-polarised): 36 s on 16 vCPUs (AMD EPYC).", "phonopy, phonon spectrum and thermal properties from given force constants (18 atoms): 6 s on 4 vCPUs (AMD EPYC).", "phonopy, phonon density of states from given force constants (18 atoms): 4 s on 4 vCPUs (AMD EPYC).", "phonopy, phonon dispersion from given force constants (18 atoms): 2 s on 4 vCPUs (AMD EPYC).", "Together these used 78 vCPU-hours."]}}